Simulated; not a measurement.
{"formula": "CsBaPuO4", "space_group": "I4mm", "property": "magnetic ordering temperature, exchange couplings and magnons", "method": {"name": "r²SCAN+U (U = 1 eV on Pu) fit to collinear orders' energies, with a classical Monte Carlo", "program": "The DFT code and UppASD 6.0.2", "known_error": "Our tests had too few crystals with such spins to give its error."}, "notes": ["These values belong to the calculated collinear order, which may well not be the real one, and another order would have others.", "The couplings are from the energies of collinear orders, with the relaxed crystal held. 14 runs were made, in cells of up to 28 atoms. The k-meshes have 16 to 36 points. The order's distortion, which is averaged out of the structure, is left out of these runs too. It lowers the calculated order, so the model can understate that order's stability and its ordering temperature.", "The Curie–Weiss temperature is much rougher than an ordering temperature, and can have the wrong sign where couplings compete.", "With the same couplings, quantum spins S would have mean-field and Curie–Weiss temperatures (S + 1)/S times as large as these classical ones.", "With a U the couplings and magnons may still be too strong. Classical spins order too low, which can hide that in the temperature.", "The remaining notes are on the crystal's structure and ground state.", "r²SCAN+U can choose the wrong magnetic order, or give one to a crystal that really has none."], "caution": "Some of these results are doubtful; see the notes after them.", "structure": {"cell": {"a": 4.465, "c": 13.712}, "sites": [["Cs", "2a", 0, 0, 0], ["Ba", "2a", 0, 0, 0.2892], ["Pu", "2a", 0, 0, 0.6497], ["O", "2a", 0, 0, 0.5047], ["O", "2a", 0, 0, 0.795], ["O", "4b", 0, 0.5, 0.1657]], "relaxed_in": "r²SCAN+U (U = 1 eV on Pu)", "starting_structure": "a calculated one from the Alexandria database"}, "values": {"neel_temperature_K": null}, "ground_state": {"method": "r²SCAN+U", "program": "dft", "energy_above_hull_meV_per_atom": 19, "magnetic_order": "antiferromagnetic"}, "notes_on_the_results": {"notes": ["The fit is too poor for any of the figures below to be given as a value. Such a misfit comes from couplings of more than two spins, from orbitals that are filled differently in different orders, or from longer couplings than could be fitted.", "They are fitted to E = −Σ J e·e over pairs of unit vectors, so a positive J favours parallel spins. There are 4 couplings, out to 8.9 Å, which take in those of longer bonds. Of the couplings, 2 are too small to tell from none, and taken as none. The fit misses the energies by 0.45 meV per spin, where those energies span 4.4 meV per spin. The spins are Pu 3.0 μB, by the orders' net moments. Spin–orbit coupling is left out, and the functional describes the f moments of Pu badly, so what follows may be far from the truth.", "The chief couplings in meV, each with the first atom's number of such neighbours and how their spins lie: Pu–Pu −0.36 (4 at 6.31 Å, opposed), −0.82 (4 at 8.93 Å, parallel).", "All of one atom's couplings add up to: Pu −1.82 meV. In such a sum each counts as positive where it favours this order. In the model, parallel spins lie 1.5 meV per spin above this order, with the structure held.", "Cooled in UppASD, the model ends in a spiral or canted state, 2.5 meV per spin below this order. In that state the Pu–Pu pairs at 6.31 Å that are opposed in this order have a mean cosine of 0.00, and the Pu–Pu pairs at 8.93 Å that are parallel in this order have a mean cosine of −1.00.", "In a classical Monte Carlo (UppASD) the cooled state orders at 5.7 K, against 12 K in mean field. That state isn't the collinear order that was calculated. In one direction its order has next to no stiffness, since its layers or chains are hardly coupled or since couplings cancel, and a lone layer or chain of such spins never quite orders. So the Monte Carlo's figure is only an estimate: the temperature at which the order spreads across the finite sample that was simulated, or across one of its layers. Whether and where the real crystal orders would depend on its anisotropy and on quantum fluctuations, which are left out. The Curie–Weiss temperature is −18 K for these classical spins.", "The remaining notes are on the crystal's structure and ground state.", "The ground state's moments on plutonium are the spins alone, without the orbital moments that spin–orbit coupling brings. The real moments on plutonium, and their order, may be quite different, or they may vanish.", "An order of the f orbitals strains the crystal by up to 0.4% and shifts atoms by up to 0.04 Å, which is averaged out in the structure that is given."]}, "run_times": {"this_property": ["r²SCAN+U single point, 9 runs (spin-polarised): from 1.9 min (14 atoms, 36 k-points) to 16 min (28 atoms, 16 k-points) on 4 vCPUs (Intel Xeon), summing to 69 min.", "r²SCAN+U single point, 5 runs (28 atoms, spin-polarised): from 2.2 min to 8.7 min (both of those: 24 k-points) on 16 vCPUs, summing to 25 min.", "r²SCAN+U single point, with its SCF unconverged (28 atoms, 24 k-points, spin-polarised): 13 min on 4 vCPUs (Intel Xeon).", "UppASD, classical Heisenberg Monte Carlo temperature scan with the model's ground state (2 spins and 8 couplings per cell, supercells of some thousands of spins): 42 s on 16 vCPUs (AMD EPYC).", "Together these used 12 vCPU-hours."]}}